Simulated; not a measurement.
{"formula": "K2NaAlBi2", "space_group": "Ibam", "property": "relaxed structure and formation energy", "method": {"name": "r²SCAN+rVV10", "program": "our DFT code"}, "notes": ["A learned potential took the relaxation's first steps, and DFT finished it. No distortion of lower symmetry was looked for, except any that an order of spins or orbitals brings, so the crystal may be unstable against one.", "The values with spin–orbit coupling rest on a further run, with no atom moved. All the others leave it out. In our tests on six compounds, our DFT code and VASP differed by 0.01 eV per atom on average in the coupling's effect on the formation energy.", "The hull is built from a list of measured and predicted phases of these elements, in the same method. Most of those were relaxed by a learned potential and then loosely by DFT, which in a few left the potential's cell as it was.", "Without spin–orbit coupling, which lowers free atoms of Tl, Pb, Bi and Po, the cohesive energy is too high.", "The formation energy is relative to bcc K, bcc Na, fcc Al and rhombohedral Bi.", "Our list of phases has no other structure of this formula, so none was compared.", "Its two gaps alone don't show whether spin–orbit coupling has inverted the bands.", "Without spin–orbit coupling, the gap in r²SCAN+rVV10 of a compound of Pb, Bi or Po can be far wider than the real one, as it is in PbTe and Bi₂Te₃.", "With spin–orbit coupling a gap in r²SCAN+rVV10 is usually too narrow, unless the bands are inverted, so it needn't be nearer the real one than the gap without."], "values": {"formation_energy_eV_per_atom": -0.49, "energy_above_hull_meV_per_atom": 0, "cohesive_energy_eV_per_atom": 2.46, "band_gap_eV": 1.01, "gap_is_direct": true, "least_direct_gap_eV": 1.01, "density_g_per_cm3": 4.5, "volume_Å3_per_atom": 33.62, "magnetic_order": "none", "formation_energy_with_spin_orbit_eV_per_atom": -0.472, "band_gap_with_spin_orbit_eV": 0.5, "least_direct_gap_with_spin_orbit_eV": 0.5, "dimensions_of_bonding": 3, "is_polar": false, "nearest_neighbours_Å": {"Al–Bi": 2.83, "Na–Bi": 3.18, "K–Bi": 3.56}, "neighbours": {"K": "5 Bi at 3.56 to 3.90 Å, 2 Na at 3.65 Å, 2 Al at 3.76 Å and 4 K (2 at 4.37 and 2 at 4.39 Å) [1 more Bi at 4.38 Å]", "Na": "4 Bi at 3.18 Å, 2 Na at 3.53 Å, 2 Al at 3.57 Å and 4 K at 3.65 Å", "Al": "4 Bi at 2.83 Å, 2 Al at 3.53 Å, 2 Na at 3.57 Å and 4 K at 3.76 Å", "Bi": "2 Al at 2.83 Å (77° apart), 2 Na at 3.18 Å and 5 K at 3.56 to 3.90 Å [1 more K at 4.38 Å]"}, "lowest_mixture_of_other_formulas": [{"formula": "K3Al2Bi3", "space_group": "Cmcm", "share_of_atoms": 0.429, "formation_energy_eV_per_atom": -0.389, "structure_is_by_analogy": true}, {"formula": "K6Na3AlBi4", "space_group": "P6_3/mmc", "share_of_atoms": 0.402, "formation_energy_eV_per_atom": -0.522, "structure_is_by_analogy": true}, {"formula": "Na7Al2Bi5", "space_group": "P2_1/m", "share_of_atoms": 0.161, "formation_energy_eV_per_atom": -0.393, "structure_is_by_analogy": true}, {"formula": "Al", "share_of_atoms": 0.008}], "energy_above_that_mixture_meV_per_atom": -50}, "structure": {"cell": {"a": 7.134, "b": 16.021, "c": 7.059}, "sites": [["K", "8j", 0.2341, 0.1699, 0], ["Na", "4a", 0, 0, 0.25], ["Al", "4b", 0.5, 0, 0.25], ["Bi", "8j", 0.2089, 0.3978, 0]], "relaxed_in": "r²SCAN+rVV10", "before_relaxation": {"source": "a calculated one from the Open Quantum Materials Database", "space_group": "Ibam", "cell": {"a": 7.198, "b": 16.295, "c": 7.16}, "sites": [["K", "8j", 0.2349, 0.1699, 0], ["Na", "4a", 0, 0, 0.25], ["Al", "4b", 0.5, 0, 0.25], ["Bi", "8j", 0.2068, 0.3984, 0]]}}, "notes_on_the_results": {"notes": ["The relaxed crystal is itself among the listed phases, one from Alexandria.", "No moments survive from a start with parallel spins.", "The band gap is direct, at Γ."], "on_the_method": {"known_error": "On compounds with a large volume per atom in our tests, it missed measured formation enthalpies by 0.06 eV per atom and volumes by 1.7% on average. Its competing phases and elements may have used any of our builds. Put on one zero, their energies agreed within 0.13 meV per atom in nine of ten, but about one magnetic run in fifty ended in another state."}}, "run_times": {"relaxation_and_ground_state": ["The learned potential PET-MAD, first guess at the structure, which DFT may not use (12 atoms): 13 s on 4 vCPUs (AMD EPYC).", "Our DFT code, r²SCAN+rVV10 single point, 3 runs (12 atoms): from 8 s (16 k-points) to 33 s (32 k-points, spin-polarised) on 4 vCPUs (Intel Xeon), summing to 60 s.", "Our DFT code, r²SCAN+rVV10 relaxation (12 atoms, 48 k-points, 5 steps): 6 s on 16 vCPUs (AMD EPYC).", "Our DFT code, r²SCAN+rVV10 single point with band energies (12 atoms, 32 k-points, bands at 30 k-points): 17 s on 16 vCPUs (Intel Xeon).", "Our DFT code, r²SCAN+rVV10 single point with band energies (12 atoms, 32 k-points, bands at 4 k-points): 9 s on 4 vCPUs (Intel Xeon).", "Our DFT code, r²SCAN+rVV10+SOC single point with band energies, 2 runs (12 atoms, 16 k-points): 21 s (with a search for the band edges over many further k-points) and 23 s (bands at 9 k-points) on 16 vCPUs (Intel Xeon).", "Together these used 23 vCPU-minutes."]}}